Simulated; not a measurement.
{"formula": "CoGeSe", "space_group": "P2_1", "property": "refractive index and optical absorption", "method": {"name": "r²SCAN by independent particles, moved to HSE06's gap, without excitons, local fields, phonons or spin–orbit coupling", "program": "dft", "known_error": "In our tests on 54 crystals with direct gaps over 1.2 eV, it missed the refractive index measured below the gap by 3% on average, while Abbe numbers were about a quarter too high, and absorption near the edge was often only half the measured."}, "notes": ["The onsets share the error of HSE06's gap. In our tests on eight compounds of Cr, Fe, Co or Ni without moments, HSE06's gap was always wider than the measured one, by 0.5 to 2.3 eV, about as much as it lay above plain r²SCAN's.", "Coordinates of k are in the reciprocal axes of the conventional cell.", "The remaining notes are on the crystal's structure and ground state.", "r²SCAN puts the magnetic metals Cr, Fe and Co too low in energy beside many of their compounds, so this crystal's energy above the hull may be too high."], "caution": "Some of these results are doubtful; see the notes after them.", "values": {"refractive_index_at_long_wavelengths": 4.85, "electronic_permittivity": 23.5, "refractive_index_at_589_nm": 4.86, "refractive_index_at_589_nm_by_polarisation": {"perpendicular to the ab plane": 4.65, "along a": 4.94, "along b": 4.99}, "birefringence_at_long_wavelengths": 0.14, "birefringence_at_589_nm": 0.337, "abbe_number": null, "onset_of_direct_absorption_at_1_per_μm_eV": 0.87, "onset_above_band_gap_eV": 0.05, "onset_of_direct_absorption_at_10_per_μm_eV": 1.12, "direct_absorption_at_589_nm_per_μm": 40, "efficiency_of_an_ideal_solar_cell_0.5_μm_thick_by_direct_absorption_percent": 25.7}, "structure": {"cell": {"a": 5.957, "b": 5.869, "c": 6.01, "beta": 115.68}, "sites": [["Ge", "2a", 0.149, 0, 0.1222], ["Ge", "2a", 0.3504, 0.4962, 0.4219], ["Co", "2a", 0.2648, 0.1436, 0.5423], ["Co", "2a", 0.2815, 0.6426, 0.0326], ["Se", "2a", 0.1512, 0.7667, 0.6195], ["Se", "2a", 0.3395, 0.2706, 0.9265]], "relaxed_in": "r²SCAN", "starting_structure": "a guess, made by putting other elements into a known structure and scaling its cell"}, "ground_state": {"method": "r²SCAN", "program": "dft", "energy_above_hull_meV_per_atom": 56, "magnetic_order": "none"}, "notes_on_the_results": {"notes": ["Every transition is moved up by 0.32 eV, which makes the least direct gap 0.87 eV, as in HSE06. The band gap in HSE06 is 0.82 eV, and without phonons nothing is absorbed between the two.", "The transition across r²SCAN's least direct gap, at a point near k = (0.09, 0, 0.43), is weak: its Kane energy 2|p|²/m is 0.17 eV, as a mean over polarisations. The first transition at that point whose mean Kane energy is 1 eV or more lies 2.17 eV higher.", "Some polarisation reaches 1 per μm at 0.87 eV, and at 0.97 eV all of them do, a spread of 0.10 eV. The first polarisation lies at 26° from a and the last along b, 90° apart.", "Up to 8 eV, the mean ε₂, smoothed by 0.1 eV, has a peak of 26 at 2.8 eV.", "Light of 589 nm lies above the direct gap, so the index there is the real part of a complex one, which we haven't tested and which can change fast with the wavelength. The mean index doesn't rise from 656 nm to 486, where it is 5.14 and 5.00, so it has no Abbe number.", "Sunlight (AM1.5G) offers 53.2 mA/cm² above the band gap of 0.82 eV, of which a film 500 nm thick on a mirror, with no reflection at its front, absorbs 52.0. With only the radiative loss of a perfect absorber with that gap, a film's efficiency would be 25.7%.", "If this gap lies between the filled and the empty d levels of Co, HSE06 may overstate it, since in pyrite it sets such levels over 1 eV farther apart than GW does (Zhang and Jiang, 2021, Front. Chem. 9, 747972). The onsets would then be too high, and the index too low.", "The remaining notes are on the crystal's structure and ground state.", "Another structure of this formula, one built by analogy in space group Pbca, lies 11 meV per atom below the crystal.", "In r²SCAN, a gap as narrow as this crystal's is often half the real one, or less."]}, "run_times": {"this_property": ["HSE06 single point with band energies (12 atoms, 96 k-points, bands at 13 k-points): 1.7 min on 16 vCPUs (AMD EPYC).", "HSE06 single point (12 atoms, 96 k-points): 2.6 min on 16 vCPUs (AMD EPYC).", "r²SCAN single point with independent-particle optics, 2 runs (12 atoms, 180 k-points): 74 s (1 k-point for the optics, 37 empty bands) and 24 min (60 empty bands, k·p interpolation between the k-points) on 4 vCPUs (AMD EPYC).", "Together these used 2.8 vCPU-hours."]}}